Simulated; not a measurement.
{"formula": "Gd2UO6", "space_group": "Immm", "property": "effective masses", "method": {"name": "r²SCAN without spin–orbit coupling or phonons, as the bare bands' conductivity masses, averaged over each edge's carriers at 300 K", "program": "The DFT code and BoltzTraP2 26.3.1"}, "notes": ["A carrier's mass is the harmonic mean over directions.", "The distance to the next band is the least at one k-point, among the states within 0.1 eV of the edge.", "The moments are held in their order, which a real crystal may have lost at 300 K. Another order, even of nearly the same energy, can halve or double a heavy mass.", "Values are capped at 50 mₑ. A heavier mass is only rough, and the interpolation's noise can make it far too light.", "In reality an actinide's 5f bands are much changed by spin–orbit coupling and by correlation, which are left out, so the figures for any edge that is made of them are only a rough guide.", "Coordinates of k are in the reciprocal axes of the conventional cell.", "The remaining notes are on the crystal's structure and ground state.", "The gap in r²SCAN is typically 20 to 30% too narrow, by our tests.", "r²SCAN can choose the wrong magnetic order, or give one to a crystal that really has none."], "caution": "Some of these results are doubtful; see the notes after them.", "values": {"electron_mass_mₑ": 4.0, "electron_masses_by_direction_mₑ": {"along a": 1.4, "along b": 31, "along c": "over 50"}, "electron_density_of_states_mass_mₑ": 11, "effective_density_of_conduction_states_at_300_K_per_cm3": 8.7e+20, "conduction_bottom_at": "zone-boundary point k = (0.5, 0, 0.5)", "distance_to_the_next_conduction_band_of_its_spin_eV": 0.39, "hole_mass_mₑ": 1.9, "hole_masses_by_direction_mₑ": {"along a": 1.3, "along b": 2.1, "along c": 2.9}, "hole_density_of_states_mass_mₑ": 3.1, "effective_density_of_valence_states_at_300_K_per_cm3": 1.4e+20, "valence_top_at": "near k = (0.38, 0, 0)", "distance_to_the_next_valence_band_of_its_spin_eV": 0.5}, "structure": {"cell": {"a": 3.853, "b": 5.389, "c": 11.17}, "sites": [["Gd", "4i", 0, 0, 0.3342], ["U", "2a", 0, 0, 0], ["O", "4h", 0, 0.2706, 0.5], ["O", "8l", 0, 0.2388, 0.1544]], "relaxed_in": "r²SCAN", "starting_structure": "a calculated one, made by putting other elements into a structure from the Materials Project or the Crystallography Open Database and relaxing it with the learned potential PET-OMat"}, "ground_state": {"method": "r²SCAN", "program": "dft", "energy_above_hull_meV_per_atom": 0, "magnetic_order": "antiferromagnetic"}, "notes_on_the_results": {"notes": ["Electrons, whose edge lies at the zone-boundary point k = (0.5, 0, 0.5): 1.38 mₑ along a, 31.3 along b and 1500 along c, with a harmonic mean of 3.95. Their density-of-states mass, with all bands and valleys, is 10.6 mₑ. At the edge's own wavevector, the next band of its spin lies 0.52 eV higher. Among the states within 0.1 eV of the edge, that vertical distance falls to about 0.39 eV.", "The gap of these bands, 1.74 eV, is well under HSE06's, 3.04, so their edges may be other states than the real ones, or have other shapes."], "on_the_method": {"known_error": "We have no test on magnets or on bands as narrow as its electrons', whose masses depend strongly on the functional, and whose real carriers often hop as small polarons."}}, "run_times": {"this_property": ["r²SCAN single point with band energies, 5 runs (9 atoms, 320 k-points, spin-polarised): from 24 s (bands at 252 k-points) to 32 s (bands at 320 k-points) on 16 vCPUs (AMD EPYC), summing to 2.3 min.", "r²SCAN single point with band energies (9 atoms, 320 k-points, bands at 1 k-point, spin-polarised): 28 s on 4 vCPUs (AMD EPYC).", "BoltzTraP2, band interpolation and Boltzmann transport (9 atoms, 8 bands, 582 irreducible k-points): 10 s on 4 vCPUs (Intel Xeon).", "Together these used 40 vCPU-minutes."]}}